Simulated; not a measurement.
{"formula": "CaAs", "space_group": "P-62m", "property": "point defect", "of": {"defect": "Si on As's site", "site": ["As", "2e", 0, 0, 0.2879]}, "method": {"name": "r²SCAN+rVV10 supercell at one k-point, searched from several starting structures in PBEsol, corrected for its size, and set against HSE06's band edges", "program": "VASP 6.6.1, with our DFT code for the band edges and the permittivity, and pydefect 0.10.1 for the correction", "known_error": "Twenty-four acceptors' levels were 0.26 eV from measured ones on average, and mostly too deep; formation energies were 0.5 eV off for Schottky and Frenkel pairs, nearly all in halides, and a like calculation of neutral oxygen vacancies was 0.8 eV off; those tests had no host whose gap r²SCAN closes."}, "caution": "Some of these results are doubtful; see the notes after them.", "structure": {"cell": {"a": 7.831, "c": 5.884}, "sites": [["Ca", "3f", 0.3156, 0, 0], ["Ca", "3g", 0.6496, 0, 0.5], ["As", "2e", 0, 0, 0.2879], ["As", "4h", "1/3", "2/3", 0.2171]], "relaxed_in": "r²SCAN+rVV10", "starting_structure": "a measured one from the Crystallography Open Database"}, "values": {"host_band_gap_eV": 0.39, "stable_charges": [1, 0], "further_charges_may_be_stable": true, "transition_levels": [{"charges": "+1/0", "above_valence_band_eV": 0.08, "below_conduction_band_eV": 0.31}], "formation_energy_with_fermi_level_at_valence_band_top_eV": {"+2": 2.48, "+1": 2.02, "0": 2.1, "-1": 2.54}, "formation_energy_with_fermi_level_in_mid_gap_eV": 2.1, "growth_for_these_energies": {"favours_the_defect": "most", "chemical_potentials_from_elements_at_0_K_eV": {"Si": -0.56, "As": -0.63}, "in_equilibrium_with": ["solid Ca₅As₄ (structure by analogy)", "solid Ca₄SiAs₄ (structure by analogy)"]}, "unpaired_electrons": {"+1": 2, "0": 1}}, "ground_state": {"method": "r²SCAN+rVV10", "program": "our DFT code", "energy_above_hull_meV_per_atom": 0, "magnetic_order": "none"}, "notes_on_the_results": {"notes": ["Charges from +3 to −1 were calculated, in a supercell of 48 atoms whose images lie 9.8 Å apart. There, at one mean-value k-point, away from Γ, VASP relaxed 15 defect structures with PBEsol, and then, with r²SCAN+rVV10, the best at each charge that the defect held. A relaxation stops, often at its first step in the second functional, once it is predicted to gain under 4 meV more in the first or 8 meV in the second, and that gain is counted. One that runs out of steps may have up to 50 meV left. The size correction (after Kumagai and Oba) uses a static permittivity of 9.9 to 18.8 by axis. That permittivity may not be converged. Of two sites it is on the one that is lowest at a charge of −1, by 0.02 eV in PBEsol. Its other charges were started only there, and on another site its levels may differ.", "Aligned by the mean electrostatic potential, HSE06's valence-band top lies 0.15 eV below r²SCAN+rVV10's, and its conduction-band bottom 0.18 eV above r²SCAN+rVV10's, whose gap is 0.06 eV with the supercell's settings. Unless it is said below, a deep level stays put while those edges move, so its depth changes by that edge's shift.", "No negative state was found to be stable in the gap (though the crossing (0/−1) lies only 0.05 eV inside the conduction band).", "At a charge of 0, with one unpaired electron and 44% of the atoms' spin on one Si and one As, it has 1 As at 2.35 Å and 6 Ca at 3.01 to 3.04 Å, where As had 1 As at 2.50 Å and 6 Ca at 3.01 Å. At a charge of +1, with two unpaired electrons and 44% of the atoms' spin on one Si and one As, it has 1 As at 2.29 Å and 6 Ca at 3.06 to 3.11 Å, where As had 1 As at 2.50 Å and 6 Ca at 3.01 Å.", "These numbers aren't settled, and are only for information. With the Fermi level at the valence-band top, the formation energy came out at 3.37 eV at a charge of +3.", "At a charge of +2, where it isn't stable, the last carriers may be the band's own, which only so small a cell holds near the defect. The level (+1/0) lies inside r²SCAN's own valence band, and would leave the gap if it moved with that edge to HSE06's. The level (+1/0) lies so near the valence-band top that the charge +1 may not be stable. By a count of its electrons this Si is a single acceptor, with a closed shell at a charge of −1. That misses being stable by no more than this method can err, so it may well be stable. Each charge's spin was chosen at a k-point that splits degenerate levels, and in PBEsol unless another came close there, so a higher one may be the true one. Only the nearest neighbours are listed, so longer bonds may be left out.", "The remaining notes are on the crystal's structure and ground state.", "Learned potentials relaxed some other structures of this formula and put them higher, and DFT didn't calculate them, so one may still be lower.", "In r²SCAN+rVV10, a gap as narrow as this crystal's is often half the real one, or less."]}, "run_times": {"this_property": ["Our DFT code, r²SCAN single point, 2 runs (12 atoms): 14 s (36 k-points) and 25 s (441 k-points) on 4 vCPUs (AMD EPYC).", "Our DFT code, r²SCAN single point with band energies (12 atoms, 96 k-points, bands at 65 k-points): 18 s on 16 vCPUs (AMD EPYC).", "Our DFT code, r²SCAN single point with band energies, 2 runs (12 atoms, 96 k-points): 14 s (bands at 6 k-points) and 22 s (bands at 12 k-points) on 4 vCPUs (AMD EPYC).", "Our DFT code, HSE06 single point with band energies (12 atoms, 80 k-points, bands at 2 k-points): 1.9 min on 16 vCPUs (Intel Xeon).", "Our DFT code, r²SCAN single point with band energies (12 atoms, 80 k-points, bands at 4 k-points): 22 s on 4 vCPUs (Intel Xeon).", "Our DFT code, r²SCAN DFPT Γ-point phonons, permittivity and Born charges with their ground state (12 atoms, 96 k-points, 1,400-point k-mesh for the density and further k-points of its own for the field's response): 6.0 min on 16 vCPUs (Intel Xeon).", "pydefect, finite-size charge corrections, 17 runs: 2 to 3 s each on 4 vCPUs (AMD EPYC), summing to 35 s.", "Its runs, timed or not, include those on the perfect crystal, and any on an element, but not those behind its hull of competing phases."]}}